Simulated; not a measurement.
{"series": "Al0.75Sc0.25N with 4 X on cation sites and 4 Si on cation sites, in a cell of 48 formula units, stress-free", "what_changes": "the element X", "about": "These values are gathered from the members' own records, and the series may have further members that aren't given here. A pair of members is compared in the methods that have both. The methods disagree on it if two put it in opposite orders, each by more than any stated margin, and it's otherwise too close to tell if one is within that margin. Signs are counted likewise. A percentage is null where the mean size is within the margin. Agreement between methods doesn't show that they're right.", "quantities": [{"quantity": "the rock salt phase's energy over the wurtzite phase's, in meV per formula unit", "methods_and_checks": ["DFT, from structures that the learned potential PET-MAD proposed. Each semilocal functional has its own relaxations, and any other method is a single point on those of r²SCAN+rVV10. Rock salt's cations are always quasi-random. The nearest checks against measurements follow, for r²SCAN+rVV10. The dopant's share past which rock salt is lower than wurtzite, against where it first appears in films: 33% off on 4 values (mark 25%). This missed our marks. It's 49% against 35 to 40% in AlScN, 37% against 58% in ZnMgO, and 19% against 30% in AlCrN."], "members": [{"member": "Mg", "r²SCAN+rVV10": 195.3, "r²SCAN": 239.7, "PBEsol": 109.9, "LDA": 87.1, "HSE06": 201.3}, {"member": "Zn", "r²SCAN+rVV10": 251.4, "r²SCAN": 296.8, "PBEsol": 166.6, "LDA": 147.8, "HSE06": 259.5}], "agreement": {"margin": 2.0, "all methods": {"on_each_member's_sign": {"agree": 2, "disagree": 0}, "on_each_pair's_order": {"agree": 1, "disagree": 0}}, "r²SCAN against r²SCAN+rVV10": {"on_each_member's_sign": {"agree": 2, "disagree": 0}, "on_each_pair's_order": {"agree": 1, "disagree": 0}, "mean_difference": 44.9, "mean_absolute_difference_as_percent_of_the_mean_size": 20.1, "mean_absolute_difference_in_changes_between_members_as_percent_of_their_mean_size": 1.8}, "PBEsol against r²SCAN+rVV10": {"on_each_member's_sign": {"agree": 2, "disagree": 0}, "on_each_pair's_order": {"agree": 1, "disagree": 0}, "mean_difference": -85.1, "mean_absolute_difference_as_percent_of_the_mean_size": 38.1, "mean_absolute_difference_in_changes_between_members_as_percent_of_their_mean_size": 1.1}, "LDA against r²SCAN+rVV10": {"on_each_member's_sign": {"agree": 2, "disagree": 0}, "on_each_pair's_order": {"agree": 1, "disagree": 0}, "mean_difference": -106.0, "mean_absolute_difference_as_percent_of_the_mean_size": 47.4, "mean_absolute_difference_in_changes_between_members_as_percent_of_their_mean_size": 8.2}, "HSE06 against r²SCAN+rVV10": {"on_each_member's_sign": {"agree": 2, "disagree": 0}, "on_each_pair's_order": {"agree": 1, "disagree": 0}, "mean_difference": 7.05, "mean_absolute_difference_as_percent_of_the_mean_size": 3.2, "mean_absolute_difference_in_changes_between_members_as_percent_of_their_mean_size": 3.7}}}, {"quantity": "the wurtzite phase's gap, in eV", "methods_and_checks": ["DFT, from structures that the learned potential PET-MAD proposed. Each semilocal functional has its own relaxations, and any other method is a single point on those of r²SCAN+rVV10. The gap counts a defect's level. The nearest checks against measurements follow. The HSE06 gap, against AlScN, AlBN, AlYN and ZnMgO films: 12% off on 13 values (mark 10%); the changes are 39% off; 7 of 8 go the right way. This missed our marks."], "members": [{"member": "Mg", "r²SCAN+rVV10": 3.06, "r²SCAN": 3.07, "PBEsol": 2.66, "LDA": 2.64, "HSE06": 3.99}, {"member": "Zn", "r²SCAN+rVV10": 2.82, "r²SCAN": 2.84, "PBEsol": 2.46, "LDA": 2.42, "HSE06": 3.78}], "agreement": {"margin": 0.03, "all methods": {"on_each_member's_sign": {"agree": 2, "disagree": 0}, "on_each_pair's_order": {"agree": 1, "disagree": 0}}, "r²SCAN against r²SCAN+rVV10": {"on_each_member's_sign": {"agree": 2, "disagree": 0}, "on_each_pair's_order": {"agree": 1, "disagree": 0}, "mean_difference": 0.015, "mean_absolute_difference_as_percent_of_the_mean_size": 0.5, "mean_absolute_difference_in_changes_between_members_as_percent_of_their_mean_size": 4.2}, "PBEsol against r²SCAN+rVV10": {"on_each_member's_sign": {"agree": 2, "disagree": 0}, "on_each_pair's_order": {"agree": 1, "disagree": 0}, "mean_difference": -0.38, "mean_absolute_difference_as_percent_of_the_mean_size": 12.9, "mean_absolute_difference_in_changes_between_members_as_percent_of_their_mean_size": 16.7}, "LDA against r²SCAN+rVV10": {"on_each_member's_sign": {"agree": 2, "disagree": 0}, "on_each_pair's_order": {"agree": 1, "disagree": 0}, "mean_difference": -0.41, "mean_absolute_difference_as_percent_of_the_mean_size": 13.9, "mean_absolute_difference_in_changes_between_members_as_percent_of_their_mean_size": 8.3}, "HSE06 against r²SCAN+rVV10": {"on_each_member's_sign": {"agree": 2, "disagree": 0}, "on_each_pair's_order": {"agree": 1, "disagree": 0}, "mean_difference": 0.945, "mean_absolute_difference_as_percent_of_the_mean_size": 32.1, "mean_absolute_difference_in_changes_between_members_as_percent_of_their_mean_size": 12.5}}}, {"quantity": "the barrier to uniform reversal by the layered hexagonal structure, in meV per formula unit", "methods_and_checks": ["DFT, from structures that the learned potential PET-MAD proposed. Each semilocal functional has its own relaxations, and any other method is a single point on those of r²SCAN+rVV10. A barrier is its top over the starting state, so it leaves out the larger climb from any lower structure on the way. Barriers have no measured values. The nearest checks against measurements follow, for r²SCAN+rVV10. The steepest slope of a uniform reversal's energy against its polarisation, in stress-free cells, against alloy films' coercive fields: 4.0 times as large on 9 values (mark 50%). This missed our marks. In clamped AlScN it's 6 times. Films switch by nuclei and moving walls. That slope's relative changes, against those of coercive fields: the changes are 39% off; 12 of 14 go the right way. This met our marks."], "members": [{"member": "Mg", "r²SCAN+rVV10": 128.4, "r²SCAN": 137.8, "PBEsol": 94.9, "LDA": 88.3, "HSE06": 127.1}, {"member": "Zn", "r²SCAN+rVV10": 154.7, "r²SCAN": 164.9, "PBEsol": 117.7, "LDA": 112.0, "HSE06": 153.3}], "agreement": {"margin": 2.0, "all methods": {"on_each_member's_sign": {"agree": 2, "disagree": 0}, "on_each_pair's_order": {"agree": 1, "disagree": 0}}, "r²SCAN against r²SCAN+rVV10": {"on_each_member's_sign": {"agree": 2, "disagree": 0}, "on_each_pair's_order": {"agree": 1, "disagree": 0}, "mean_difference": 9.8, "mean_absolute_difference_as_percent_of_the_mean_size": 6.9, "mean_absolute_difference_in_changes_between_members_as_percent_of_their_mean_size": 3.0}, "PBEsol against r²SCAN+rVV10": {"on_each_member's_sign": {"agree": 2, "disagree": 0}, "on_each_pair's_order": {"agree": 1, "disagree": 0}, "mean_difference": -35.2, "mean_absolute_difference_as_percent_of_the_mean_size": 24.9, "mean_absolute_difference_in_changes_between_members_as_percent_of_their_mean_size": 13.3}, "LDA against r²SCAN+rVV10": {"on_each_member's_sign": {"agree": 2, "disagree": 0}, "on_each_pair's_order": {"agree": 1, "disagree": 0}, "mean_difference": -41.4, "mean_absolute_difference_as_percent_of_the_mean_size": 29.2, "mean_absolute_difference_in_changes_between_members_as_percent_of_their_mean_size": 9.9}, "HSE06 against r²SCAN+rVV10": {"on_each_member's_sign": {"agree": 2, "disagree": 0}, "on_each_pair's_order": {"agree": 1, "disagree": 0}, "mean_difference": -1.35, "mean_absolute_difference_as_percent_of_the_mean_size": 1.0, "mean_absolute_difference_in_changes_between_members_as_percent_of_their_mean_size": 0.4}}}, {"quantity": "the barrier on the lowest free path found, in meV per formula unit", "methods_and_checks": ["DFT, from structures that the learned potential PET-MAD proposed. Each semilocal functional has its own relaxations, and any other method is a single point on those of r²SCAN+rVV10. A barrier is its top over the starting state, so it leaves out the larger climb from any lower structure on the way. On a free path the rows of atoms needn't reverse in step, so its barrier depends on the cell's size. The main method is r²SCAN+rVV10. The other methods have only the saddle that is highest in the main one. Barriers have no measured values. The nearest checks against measurements follow, for r²SCAN+rVV10. The steepest slope of a uniform reversal's energy against its polarisation, in stress-free cells, against alloy films' coercive fields: 4.0 times as large on 9 values (mark 50%). This missed our marks. In clamped AlScN it's 6 times. Films switch by nuclei and moving walls. That slope's relative changes, against those of coercive fields: the changes are 39% off; 12 of 14 go the right way. This met our marks."], "members": [{"member": "Mg", "r²SCAN+rVV10": 68.2, "r²SCAN": 67.6, "PBEsol": 61.4, "LDA": 61.2, "HSE06": 65.8}, {"member": "Zn", "r²SCAN+rVV10": 69.1, "r²SCAN": 67.5, "PBEsol": 64.7, "LDA": 66.6, "HSE06": 67.1}], "agreement": {"margin": 2.0, "all methods": {"on_each_member's_sign": {"agree": 2, "disagree": 0}, "on_each_pair's_order": {"agree": 0, "disagree": 0, "too_close_to_tell": 1}}, "r²SCAN against r²SCAN+rVV10": {"on_each_member's_sign": {"agree": 2, "disagree": 0}, "on_each_pair's_order": {"agree": 0, "disagree": 0, "too_close_to_tell": 1}, "mean_difference": -1.1, "mean_absolute_difference_as_percent_of_the_mean_size": 1.6, "mean_absolute_difference_in_changes_between_members_as_percent_of_their_mean_size": null}, "PBEsol against r²SCAN+rVV10": {"on_each_member's_sign": {"agree": 2, "disagree": 0}, "on_each_pair's_order": {"agree": 0, "disagree": 0, "too_close_to_tell": 1}, "mean_difference": -5.6, "mean_absolute_difference_as_percent_of_the_mean_size": 8.2, "mean_absolute_difference_in_changes_between_members_as_percent_of_their_mean_size": null}, "LDA against r²SCAN+rVV10": {"on_each_member's_sign": {"agree": 2, "disagree": 0}, "on_each_pair's_order": {"agree": 0, "disagree": 0, "too_close_to_tell": 1}, "mean_difference": -4.75, "mean_absolute_difference_as_percent_of_the_mean_size": 6.9, "mean_absolute_difference_in_changes_between_members_as_percent_of_their_mean_size": null}, "HSE06 against r²SCAN+rVV10": {"on_each_member's_sign": {"agree": 2, "disagree": 0}, "on_each_pair's_order": {"agree": 0, "disagree": 0, "too_close_to_tell": 1}, "mean_difference": -2.2, "mean_absolute_difference_as_percent_of_the_mean_size": 3.2, "mean_absolute_difference_in_changes_between_members_as_percent_of_their_mean_size": null}}}, {"quantity": "the polarisation that reverses by the layered hexagonal structure, in μC/cm²", "methods_and_checks": ["DFT, from structures that the learned potential PET-MAD proposed. Each semilocal functional has its own relaxations, and any other method is a single point on those of r²SCAN+rVV10. The nearest checks against measurements follow, for r²SCAN+rVV10. The polarisation, against the remanent one of AlScN, AlBN, AlYN, AlGdN, GaScN and ZnMgO films: 7% off on 15 values (mark 10%); the changes are 37% off; 6 of 6 go the right way. This met our marks."], "members": [{"member": "Mg", "r²SCAN+rVV10": 114.9, "r²SCAN": 115.4, "PBEsol": 113.7, "LDA": 114.4}, {"member": "Zn", "r²SCAN+rVV10": 117.6, "r²SCAN": 117.8, "PBEsol": 116.6, "LDA": 117.7}], "agreement": {"margin": 0.3, "all methods": {"on_each_member's_sign": {"agree": 2, "disagree": 0}, "on_each_pair's_order": {"agree": 1, "disagree": 0}}, "r²SCAN against r²SCAN+rVV10": {"on_each_member's_sign": {"agree": 2, "disagree": 0}, "on_each_pair's_order": {"agree": 1, "disagree": 0}, "mean_difference": 0.35, "mean_absolute_difference_as_percent_of_the_mean_size": 0.3, "mean_absolute_difference_in_changes_between_members_as_percent_of_their_mean_size": 11.1}, "PBEsol against r²SCAN+rVV10": {"on_each_member's_sign": {"agree": 2, "disagree": 0}, "on_each_pair's_order": {"agree": 1, "disagree": 0}, "mean_difference": -1.1, "mean_absolute_difference_as_percent_of_the_mean_size": 0.9, "mean_absolute_difference_in_changes_between_members_as_percent_of_their_mean_size": 7.4}, "LDA against r²SCAN+rVV10": {"on_each_member's_sign": {"agree": 2, "disagree": 0}, "on_each_pair's_order": {"agree": 1, "disagree": 0}, "mean_difference": -0.2, "mean_absolute_difference_as_percent_of_the_mean_size": 0.3, "mean_absolute_difference_in_changes_between_members_as_percent_of_their_mean_size": 22.2}}}]}